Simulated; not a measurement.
{"film": "Ru", "face": "Ru(10-11)", "precursor": "Ru(acac)2(CO)2", "co_reactants": ["Al(CH3)3"], "abbreviations": {"Hacac": "acetylacetone (enol), C5H8O2", "acac": "acetylacetonate, C5H7O2"}, "about": "A calculated cycle of thermal atomic layer deposition (ALD), in growth on one face of the film itself, so it says nothing of nucleation on another material. Its values are calculated, and use a measurement only where they say so. The precursor and the process may never have been tried, and volatility wasn't calculated. * marks an adsorbed species, (g) a gas and (s) a solid. Formulas show which atoms are joined, and no multiple bonds.", "caveat": "In rev-vdW-DF2's tests of this slab with Cl, CO and an adatom, a finer k-mesh than the energies' moved an energy of adsorption by up to 0.02 eV (1.0%), a wider cell (where the site was the same) by 0.008 eV (0.4%), and more held layers by 0.09 eV (4.8%), where the percentages are of those energies' mean size.", "series": ["Thermal ALD on Ru(10-11) with Al(CH3)3, in which the metal's precursor changes", "Thermal ALD on Ru(10-11) from Ru(acac)2(CO)2, in which the co-reactant changes", "Thermal ALD from Ru(acac)2(CO)2 and Al(CH3)3, in which the film or its face changes"], "conditions": "Ru(acac)2(CO)2 at 10 Pa for 2 s, then Al(CH3)3 at 100 Pa for 10 s, each followed by 5 s in vacuum. Single Al(CH3)3 units are in equilibrium with larger molecules, which are taken to land as such units with no barrier.", "method": {"slab": "The slab was cut from the crystal at rev-vdW-DF2's lattice (a = 2.711, c = 4.276 Å), and is 6.5 Å thick, with its lowest 50% of atoms held. In rev-vdW-DF2 its surface energy is 10% above that of the lowest face that was tried, (0001).", "dft": "Plane-wave PAW DFT in our DFT code. Each adsorbed fragment and each step was calculated alone on a slab about 11 to 14 Å wide. Learned potentials proposed poses and paths, and rev-vdW-DF2 gave the structures and the adsorbates' harmonic vibrations. r²SCAN+rVV10, optB88-vdW and RPBE are single points on those. optB88-vdW is close kin to rev-vdW-DF2, so their agreement shows little. RPBE has no dispersion, and can leave a molecule unbound on those structures, which acts as a false barrier to its landing, so its kinetics means little for bulky precursors.", "network": "The steps were listed by rule: the loss of each ligand, the scissions of small fragments, chosen transfers of H and of ligands, and the ways to volatile products. A step outside that list may be faster. A metal complex or silane that any of our cycles doses is taken only in the pose in which it lands, even where a step makes it on the face. Some have a form that is lower by 0.2 to about 2 eV, so such a step can be far too slow. A larger ligand breaks down only by the one or two routes that a rough search with the learned potential PET-MAD found easiest, and takes H in one order. That choice matters: for one Ru precursor, adding other cycles' carbon fragments cut the growth 7 to 600 times, and the precursor's own deposition thousands of times. The co-reactant by itself runs on all this cycle's steps, which depend on the precursor's ligands, so its own deposit, and whether growth counts as self-limited, can differ greatly between cycles on one face.", "rates": "Harmonic transition-state theory, on the adsorbates' own modes less a saddle's lowest, with those under 50 cm⁻¹ raised to that, and ideal gases with their full entropy. There's no tunnelling, and equivalent paths count once. Diffusion and a molecule's landing in its adsorbed state are assumed to have no barrier. An atom joins or leaves a solid, with no barrier, as a bare adatom. On a flat face a lone one usually lies well above the solid, so the last ligand may leave more easily at a real step or island. A metal atom can also do so with one of the face's O, as at a kink, and in a further run with one halogen. Either can give etching, which may or may not be real. Where DFT's layers of a compound film's own elements, or of Al or Zn, gather into islands, atoms also pass straight between those and the solids, which can speed etching as well as growth, though a step's values are a lone adatom's. Other atoms first have to leave theirs.", "simulation": "Our own mean-field rate equations, with 15 sites a nm² and nothing fitted to measurements, ran from the clean face for up to 100 cycles. Residues can go on building up for thousands, so even a growth that isn't marked as still changing may later fall, or stop. By-products never return, one with a metal, Si or B but no C or H leaves no faster than its vapour pressure in that functional allows (where it isn't also a reactant, and the calculated solids and 100 Pa of O2 can make it up; RPBE's is often many powers of ten above the others', and can give false etching), and the face keeps its structure. In a cycle, residues stay on top and block the face, and a solid that their chemical potentials favour is only noted. The precursor was also run by itself, on the steps that all its cycles on this face share, and once more with its metal's carbides, nitrides, oxides and phosphides free to grow and one atomic layer of the film within reach. Any carbon of its own can also become graphite, with no barrier, in a third such run, and in no other. In those three its own O, and its N except on a nitride, are crowded as its other fragments are. No other solid has a surface of its own, so the model can miss the growth of an oxide that ends a real window. The cycles ended sooner only where they repeated exactly, or were very slow to integrate. Any others are marked as still changing if their deposit varied by over 5% plus 0.005 atoms a nm² in the last 30, unless they swing. A swing's mean can depend on the time steps. Bare foreign adatoms that are under 1e-20 a site name no solid, unless the face also holds islands of them, or bare carbon chains.", "crowding": "A fragment's binding weakens as in DFT's layers of it, or of one with the same two or more atoms other than H, and steeply beyond the densest, which a small cell can make too sharp for a large ligand. Any other, and NH3, is raised by the layer's spreading pressure times its van der Waals footprint, and if it's volatile by at most its binding. Any attraction in DFT's layers is left out, unless single atoms gather into islands. A gas with a calculated vapour pressure counts as volatile above 1e-4 Pa, a sharp switch that can itself start or stop the growth. Only this cycle's own layers lend their curves, so another cycle on this face may crowd the same fragment differently. A molecule that may lie on top of the layer takes almost no room, so one that evaporates slowly can pile up past a layer. A metal complex's saddle is raised as its reactants are, and any other by the mean of its two sides. There are no hydrogen bonds between unlike species, so NH3 and H2O are hindered too much. In 5678 of our rev-vdW-DF2 calculations of a fragment or a saddle in a layer of another, made after this rule was chosen, the mean rise was 0.52 eV, and 0.80 eV by this rule, whose mean error was 0.50 eV (77% of the rises' mean size). 40% of those layers were of O, CO, Cl or F, and 75% on pure metals. A full layer can jam, since a step's products need their whole size in it, which can give a false lack of growth. Growth can be very sensitive to those sizes: making one residue 7% smaller cut one cycle's a hundredfold, and giving fragments that differ only in H their own sizes, in place of one, moved some onsets by over 200 K, in several functionals alike. The model also assumes that H crowds only H, that bare metal atoms crowd only each other, that a co-reactant's own O, N, halogen, Si, B, Al or Zn species crowd only each other (but for O beside a halide or oxide precursor), and that all the rest crowd each other. In DFT's layers those groups do crowd each other. The assumption stands in for a real layer's defects and for reactions on top of it, so the groups' amounts can add up to more than a real face holds. One further run has a single group. Where a layer was calculated in two cells, and its lone fragment binds more strongly in the wider one than in the narrower, that gain is left out, as is any smaller repulsion."}, "checks_against_measurements": ["This model missed our pass mark against published processes (70% of each outcome right, and temperatures within 50 K, better than guessing their median and 75% in order). So did an earlier version, whose cases guided its changes. It ran at its own doses, on flat faces, and is fitted to no case, but wasn't built blind to any. Growth counted, self-limited or not, at any temperature that the paper tried, unless one foreign solid stayed favoured. The figures are rev-vdW-DF2's. Its new cases are too few for a pass. Of 6 processes that grew the metal, it grew it in 3, but all of those are just old cases with one more dose. In 6 that grew an oxide or a nitride, it grew no metal, but nothing else either. For 7 precursors, its temperatures of decomposition were a mean 219 K from the published ones (42% of the absolute temperature; +162 K with its sign), or 120 K (23%; +40 K) if their carbon can become graphite, against 85 K for guessing their median. Many of the published ones are only upper bounds, and one is disputed. On the old cases, which are no test of the changes, it grew the metal in 19 of the 24 that did (RPBE in 4, and rev-vdW-DF2 in 2 if every adsorbate crowds every other), and wrongly in 3 of the 11 that didn't. It was off by 78 K (16%; +58 K) in 18 lowest reported temperatures of growth, against 47 K for guessing, and by 267 K (50%; +255 K) in 8 of decomposition, or 126 K (24%; +37 K) with graphite, against 86 K. Temperatures outside 50 to 650 °C count as those ends, and without graphite 9 of the 15 precursors didn't decompose below 650 °C. Most of the processes that grew the metal burn the ligands of Ru, Rh or Ir, and none confirms the model's growth from a chloride, or of a silicide or an aluminide.", "The model also missed our pass mark on published processes for Co, Cu, Ni, Pt, W and four nitrides, with no silicide or aluminide among them. They were listed beforehand, but the model was then changed after runs on closely related cycles, and a few weren't calculated. In rev-vdW-DF2 it grew the metal in 13 of 15 that did (7 if every adsorbate crowds every other, and 4 in RPBE), though two of those were only a Cu precursor's own decomposition. The count stayed at 13 until more of nitrogen's steps were added, which made it 14, but that came after these results had been seen, so the gain is no test. It grew the metal in just 2 of 12 more that had been set aside as poorer tests. It grew a conducting nitride in 2 of 10 that did, and only from 450 °C. Of 28 that gave an oxide, another nitride or nothing, it wrongly grew the conductor in 11 (4 with that crowding), and nothing in 14. With O₂ or O₃ as the only co-reactant, all 12 processes of Co, Cu, Ni and W really gave oxides, but it gave the metal in 7. It was off by a mean 122 K (23% of the absolute temperature; +89 K with its sign) in 11 lowest reported temperatures of growth, most of all on the nitrides, against 79 K for guessing their median. In 11 temperatures of decomposition, many only bounds and none on Cu or Ni, it was off by 264 K (51%; +264 K), or 135 K (26%; +84 K) with graphite, against 66 K. Those figures count as 650 °C the 2 that didn't grow below that, and the 7 that didn't decompose (1 with graphite).", "Against the tabulated enthalpies of 26 whole reactions of 12 precursors (halides, carbonyls and RuO₄), for each molecule of precursor, the mean absolute error was 1.57 eV (47% of the mean size) in rev-vdW-DF2, 1.59 (47%) in r²SCAN+rVV10, 1.94 (57%) in optB88-vdW and 1.76 (52%) in RPBE. Every one was too far uphill in every method, so the methods' spread doesn't show this error. VASP repeated three of them in all but RPBE, and was a further 0.05 to 0.36 eV uphill (2% to 13% of the error). In rev-vdW-DF2, 93 differences between them of over 0.3 eV (5.1 on average) were 15% off, and 95% had the right sign. So rev-vdW-DF2 missed our pass mark (0.5 eV and 15%). For 3 that burn two precursors' ligands, the mean absolute error was 5.53 eV (8.9% of the mean size) in rev-vdW-DF2, 4.46 (7.1%) in r²SCAN+rVV10, 5.67 (9.1%) in optB88-vdW and 4.88 (7.8%) in RPBE. So rev-vdW-DF2 missed our pass mark (the same).", "Against 15 barriers of small molecules on Ru, Rh, Ir and NiAl, derived from measurements (three are those of functionals that match molecular beams, one of them RPBE), the mean absolute error was 0.41 eV (46% of the mean size) in rev-vdW-DF2, 0.50 (55%) in r²SCAN+rVV10, 0.35 (39%) in optB88-vdW and 0.16 (18%) in RPBE. On average rev-vdW-DF2 put the 7 from the gas 0.56 eV (77%) too low, the 5 splittings on the surface 0.29 eV (31%) too low and the 3 recombinations 0.28 eV (22%) too high. In rev-vdW-DF2, 29 differences between them of over 0.2 eV (0.87 on average) were 58% off, and 86% had the right sign. So rev-vdW-DF2 missed our pass mark (0.2 eV and 25%, with differences under 50% off and 85% right in sign). RPBE met it. Trends between faces are barely tested. No measured case had a halogen, a precursor or a large ligand, or was on Mo or a silicide.", "Against 9 binding energies of H, O and small molecules on Ru, Rh and Ir, derived from measurements, the mean absolute error was 0.33 eV (29% of the mean size) in rev-vdW-DF2, 0.49 (43%) in r²SCAN+rVV10, 0.33 (29%) in optB88-vdW and 0.29 (25%) in RPBE. In rev-vdW-DF2, all of them were too strong. RPBE's error is mostly that of NH₃ and two alkanes, which it binds too weakly or not at all. In rev-vdW-DF2, 7 differences between them of over 0.2 eV (0.61 on average) were 25% off, and 100% had the right sign. So rev-vdW-DF2 missed our pass mark (0.2 eV and 25%, with differences under 50% off and 85% right in sign). Trends between faces are barely tested. No measured case had a halogen, a precursor or a large ligand, or was on Mo or a compound."], "this_network": {"fragments": 75, "steps": {"with a saddle": 99, "with no saddle on their lowest proposed path": 4, "with an estimated top": 5}, "layers": 13}, "how_steps_are_given": "Each functional's list is the reaction energy and the barrier (electronic, in eV), and log10 of the rate constant per second at 200, 300 and 400 °C. All are for the bare face, and count from reactants that lie apart, so crowding changes them. A rate is the constant times each reactant's coverage, and a landing's is for one site at its dose's pressure. The bonds and the prefactor are rev-vdW-DF2's, and the prefactor goes with the electronic barrier at 300 °C. The lists of fastest steps rank only scissions, chosen transfers and desorption, and not additions or most other reverse steps, which may be faster.", "cycle": {"simulation": "rev-vdW-DF2's at 400 °C", "outcome": "no growth of Ru, with solid C favoured", "route": "A closed route for one unit of film, which doesn't run at any useful rate. It's pieced together from the commonest steps in any of that simulation's cycles, with a preference for taking up a co-reactant and for ordinary by-products.", "net": {"reaction": "Ru(acac)2(CO)2(g) + 2 Al(CH3)3(g) → Ru(s) + 2 Al(acac)(CH3)2(g) + CH3CCH(g) + HCHO(g) + 1/2 O2(g)", "electronic energy, and free energy at 200, 300 and 400 °C with each gas at 1 bar, in eV": {"rev-vdW-DF2": [0.52, -0.41, -0.59, -0.77], "r²SCAN+rVV10": [0.59, -0.34, -0.52, -0.7], "optB88-vdW": [0.61, -0.33, -0.5, -0.68], "RPBE": [0.61, -0.32, -0.5, -0.68]}, "agreement": "The functionals agree on the sign at 300 °C, where they differ by up to 0.09 eV, or 17% of its mean size.", "by_other_methods": {"about": "Enthalpy at 298 K, partly from measurement. The gases and the solid's free atoms are in each method, in Gaussians, with rev-vdW-DF2's vibrations. The atoms condense by their elements' measured enthalpies of sublimation (CRC Handbook, 2000), and a compound forms from its elements in rev-vdW-DF2. It has no spin–orbit coupling, whose lowering of a heavy atom would put deposition further downhill. No rate or simulation uses it. Against the tabulated enthalpies of 12 reductions of gaseous halides and oxides by H₂, the mean absolute error was 0.46 eV (20% of the mean size) in ωB97M-V, 0.55 (23%) in ωB97M(2) and 0.35 (15%) in CCSD(T). So ωB97M-V missed our pass mark (0.5 eV and 15%). On the 26 reactions by which the slabs' methods were checked, the mean absolute error was 0.72 eV (21% of the mean size) in ωB97M-V, 0.85 (25%) in ωB97M(2) and 0.32 (9.4%) in CCSD(T). On the 3 that burn ligands, the mean absolute error was 1.68 eV (2.7% of the mean size) in ωB97M-V, 1.68 (2.7%) in ωB97M(2) and 0.32 (2.1%) in CCSD(T) (on the 1 that gave a value). No scored case had Rh or Ir.", "enthalpy_at_25_°C_eV": {"CCSD(T)": 0.28, "ωB97M-V": -0.14, "ωB97M(2)": 0.64}}}, "doses": [{"dose": "Ru(acac)2(CO)2", "sum": "Ru(acac)2(CO)2(g) + 14/3 Al(CH3)* → Ru(s) + 2 Al(acac)(CH3)2(g) + 8/3 Al* + HCHO(g) + 1/2 O2(g) + 5/6 C2*", "steps": [{"step": "Ru(acac)2(CO)2(g) → Ru(acac)2(CO)2*", "rev-vdW-DF2": [-4.57, 0.0, 3.6, 3.6, 3.6], "r²SCAN+rVV10": [-5.49, 0.0, 3.6, 3.6, 3.6], "optB88-vdW": [-4.29, 0.0, 3.6, 3.6, 3.6], "RPBE": [-0.22, 0.0, -1.7, -2.4, -2.8]}, {"step": "Ru(acac)2(CO)2* → Ru(acac)(CO)2* + acac*", "rev-vdW-DF2": [-1.28, 0.17, 10.9, 11.3, 11.5], "r²SCAN+rVV10": [-1.23, 0.25, 10.1, 10.6, 10.9], "optB88-vdW": [-1.22, 0.15, 11.2, 11.5, 11.7], "RPBE": [-1.61, 0.06, 12.1, 12.2, 12.3], "bonds_at_the_saddle": "Ru–O 2.54 Å", "log10_prefactor": 12.8}, {"step": "Ru(acac)(CO)2* → Ru(acac)(CO)* + CO*", "note": "Its top isn't a converged saddle, but is held where a learned potential's was.", "rev-vdW-DF2": [-0.48, 0.05, 12.3, 12.4, 12.5], "r²SCAN+rVV10": [-0.54, 0.05, 12.3, 12.4, 12.4], "optB88-vdW": [-0.27, 0.06, 12.1, 12.3, 12.3], "RPBE": [-0.16, 0.03, 12.5, 12.6, 12.6], "log10_prefactor": 12.8}, {"step": "Ru(acac)(CO)* → Ru(CO)* + acac*", "rev-vdW-DF2": [-0.13, 0.87, 3.9, 5.6, 6.7], "r²SCAN+rVV10": [-0.13, 0.94, 3.2, 5.0, 6.2], "optB88-vdW": [-0.08, 0.78, 4.9, 6.3, 7.4], "RPBE": [0.0, 0.76, 5.1, 6.5, 7.5], "bonds_at_the_saddle": "Ru–O 2.82 Å", "log10_prefactor": 13.2}, {"step": "Ru(CO)* → Ru* + CO*", "rev-vdW-DF2": [-0.08, 0.18, 10.7, 11.1, 11.4], "r²SCAN+rVV10": [-0.01, 0.2, 10.5, 10.9, 11.2], "optB88-vdW": [-0.09, 0.08, 11.8, 12.0, 12.1], "RPBE": [-0.09, 0.04, 12.2, 12.3, 12.4], "bonds_at_the_saddle": "Ru–C 2.91 Å", "log10_prefactor": 12.7}, {"step": "Al(CH3)* → Al* + CH3*", "times": "8/3", "rev-vdW-DF2": [-0.19, 0.6, 5.4, 6.5, 7.2], "r²SCAN+rVV10": [-0.27, 0.61, 5.3, 6.4, 7.1], "optB88-vdW": [-0.03, 0.66, 4.8, 5.9, 6.8], "RPBE": [0.31, 0.92, 2.0, 3.7, 4.8], "bonds_at_the_saddle": "Al–C 2.57 Å", "log10_prefactor": 11.8}, {"step": "Al(CH3)* + CH3* → Al(CH3)2*", "times": "2", "rev-vdW-DF2": [0.93, 0.95, 2.6, 4.5, 5.8], "r²SCAN+rVV10": [1.0, 1.04, 1.6, 3.7, 5.1], "optB88-vdW": [0.79, 0.81, 4.1, 5.7, 6.8], "RPBE": [0.74, 0.77, 4.5, 6.1, 7.1], "bonds_at_the_saddle": "Al–C 2.49 Å", "log10_prefactor": 12.8}, {"step": "Al(CH3)2* + acac* → Al(acac)(CH3)2*", "times": "2", "note": "Its top isn't a converged saddle, but is held where a learned potential's was.", "rev-vdW-DF2": [-0.58, 1.4, 3.4, 4.9], "r²SCAN+rVV10": [-0.6, 1.2, 0.1, 2.4, 4.0], "optB88-vdW": [-0.69, 0.91, 3.3, 4.9, 6.1], "RPBE": [-0.46, 1.02, 2.1, 4.0, 5.3], "log10_prefactor": 12.9}, {"step": "Al(acac)(CH3)2* → Al(acac)(CH3)2(g)", "times": "2", "rev-vdW-DF2": [3.06, 3.06, -11.7, -5.9, -1.9], "r²SCAN+rVV10": [3.6, 3.6, -17.5, -10.7, -6.0], "optB88-vdW": [2.9, 2.9, -10.0, -4.5, -0.8], "RPBE": [0.41, 0.41, 13.0, 13.1, 13.1], "log10_prefactor": 20.9}, {"step": "CO* → C* + O*", "rev-vdW-DF2": [-0.78, 1.51, -3.3, -0.5, 1.4], "r²SCAN+rVV10": [-0.95, 1.5, -3.2, -0.5, 1.4], "optB88-vdW": [-0.69, 1.59, -4.1, -1.3, 0.8], "RPBE": [-0.52, 1.73, -5.6, -2.5, -0.3], "bonds_at_the_saddle": "C–O 1.76 Å", "log10_prefactor": 12.7}, {"step": "CH3* → CH2* + H*", "times": "2/3", "rev-vdW-DF2": [-0.28, 0.43, 9.5, 10.1, 10.5], "r²SCAN+rVV10": [-0.34, 0.43, 9.4, 10.0, 10.5], "optB88-vdW": [-0.21, 0.48, 8.9, 9.6, 10.1], "RPBE": [-0.23, 0.47, 9.0, 9.7, 10.2], "bonds_at_the_saddle": "C–H 1.61 Å", "log10_prefactor": 13.8}, {"step": "CH2* → CH* + H*", "times": "2/3", "rev-vdW-DF2": [-0.92, 0.11, 12.5, 12.6, 12.7], "r²SCAN+rVV10": [-1.02, 0.1, 12.6, 12.7, 12.8], "optB88-vdW": [-0.86, 0.16, 12.0, 12.2, 12.3], "RPBE": [-0.84, 0.17, 11.9, 12.1, 12.2], "bonds_at_the_saddle": "C–H 1.45 Å", "log10_prefactor": 13.6}, {"step": "CH* → C* + H*", "times": "2/3", "rev-vdW-DF2": [-0.12, 0.9, 5.1, 6.6, 7.6], "r²SCAN+rVV10": [-0.23, 0.88, 5.3, 6.8, 7.8], "optB88-vdW": [-0.03, 1.01, 4.0, 5.7, 6.8], "RPBE": [-0.03, 0.97, 4.4, 6.0, 7.1], "bonds_at_the_saddle": "C–H 1.47 Å", "log10_prefactor": 14.5}, {"step": "CO* + H* → HCO*", "rev-vdW-DF2": [0.67, 1.19, -0.2, 2.1, 3.6], "r²SCAN+rVV10": [0.71, 1.19, -0.1, 2.1, 3.7], "optB88-vdW": [0.6, 1.19, -0.1, 2.1, 3.7], "RPBE": [0.81, 1.33, -1.6, 0.9, 2.6], "bonds_at_the_saddle": "C–H 1.49 Å", "log10_prefactor": 12.6}, {"step": "HCO* + H* → HCHO*", "rev-vdW-DF2": [0.51, 0.62, 6.3, 7.5, 8.3], "r²SCAN+rVV10": [0.56, 0.66, 5.8, 7.1, 8.0], "optB88-vdW": [0.47, 0.62, 6.3, 7.5, 8.3], "RPBE": [0.48, 0.61, 6.4, 7.6, 8.4], "bonds_at_the_saddle": "C–H 1.53 Å", "log10_prefactor": 12.9}, {"step": "HCHO* → HCHO(g)", "rev-vdW-DF2": [1.95, 1.95, -3.0, 0.6, 3.1], "r²SCAN+rVV10": [2.24, 2.24, -6.1, -2.0, 0.9], "optB88-vdW": [1.85, 1.85, -1.9, 1.4, 3.8], "RPBE": [1.05, 1.05, 6.6, 8.5, 9.8], "log10_prefactor": 17.7}, {"step": "2 C* → C2*", "times": "5/6", "rev-vdW-DF2": [1.58, 2.15, -9.7, -5.7, -2.9], "r²SCAN+rVV10": [1.73, 2.28, -11.1, -6.9, -3.9], "optB88-vdW": [1.46, 2.12, -9.3, -5.4, -2.7], "RPBE": [1.48, 2.11, -9.3, -5.4, -2.6], "bonds_at_the_saddle": "C–C 1.90 Å", "log10_prefactor": 13.2}, {"step": "2 O* → O2*, with no saddle by assumption", "times": "1/2", "note": "Many starts of O2* fell apart as they relaxed on the learned potential PET-MAD, so the simulation lets it split and rejoin with no saddle, beside any path that has one. DFT didn't test that.", "reaction_energy_eV": {"rev-vdW-DF2": 3.86, "r²SCAN+rVV10": 4.11, "optB88-vdW": 3.81, "RPBE": 3.61}}, {"step": "O2* → O2(g)", "times": "1/2", "rev-vdW-DF2": [2.42, 2.42, -9.1, -4.7, -1.7], "r²SCAN+rVV10": [2.37, 2.37, -8.6, -4.3, -1.3], "optB88-vdW": [2.47, 2.47, -9.6, -5.1, -2.0], "RPBE": [1.76, 1.76, -2.1, 1.1, 3.3], "log10_prefactor": 16.6}, {"step": "Ru* → Ru(s)", "reaction_energy_eV": {"rev-vdW-DF2": -0.82, "r²SCAN+rVV10": -0.86, "optB88-vdW": -0.75, "RPBE": -0.7}}]}, {"dose": "Al(CH3)3", "sum": "2 Al(CH3)3(g) + 8/3 Al* + 5/6 C2* → 14/3 Al(CH3)* + CH3CCH(g)", "steps": [{"step": "Al(CH3)3(g) → Al(CH3)3*", "times": "2", "rev-vdW-DF2": [-2.31, 0.0, 5.0, 4.9, 4.9], "r²SCAN+rVV10": [-2.67, 0.0, 5.0, 4.9, 4.9], "optB88-vdW": [-2.25, 0.0, 5.0, 4.9, 4.9], "RPBE": [0.0, 5.0, 4.9, 4.9]}, {"step": "Al(CH3)3* → Al(CH3)2* + CH3*", "times": "2", "note": "Its lowest proposed path had no saddle. Any further barrier is the height of a pose on that path over the lowest one. In DFT further bonds parted beyond its top.", "rev-vdW-DF2": [-0.66, 0.0, 13.0, 13.1, 13.1], "r²SCAN+rVV10": [-0.71, 0.0, 13.0, 13.1, 13.1], "optB88-vdW": [-0.53, 0.0, 13.0, 13.1, 13.1], "RPBE": [-0.53, 0.0, 13.0, 13.1, 13.1], "log10_prefactor": 13.1}, {"step": "Al(CH3)2* → Al(CH3)* + CH3*", "times": "2", "rev-vdW-DF2": [-0.93, 0.02, 12.4, 12.5, 12.5], "r²SCAN+rVV10": [-1.0, 0.04, 12.2, 12.3, 12.3], "optB88-vdW": [-0.79, 0.02, 12.4, 12.5, 12.5], "RPBE": [-0.74, 0.03, 12.4, 12.4, 12.4], "bonds_at_the_saddle": "Al–C 2.49 Å", "log10_prefactor": 12.6}, {"step": "Al* + CH3* → Al(CH3)*", "times": "8/3", "rev-vdW-DF2": [0.19, 0.8, 4.3, 5.8, 6.9], "r²SCAN+rVV10": [0.27, 0.89, 3.3, 5.0, 6.2], "optB88-vdW": [0.03, 0.7, 5.3, 6.7, 7.7], "RPBE": [-0.31, 0.62, 6.2, 7.4, 8.3], "bonds_at_the_saddle": "Al–C 2.57 Å", "log10_prefactor": 12.8}, {"step": "CH3* → CH2* + H*", "times": "4/3", "values": "as above"}, {"step": "CH2* → CH* + H*", "times": "4/3", "values": "as above"}, {"step": "CH* → C* + H*", "times": "7/6", "values": "as above"}, {"step": "C2* + H* → CHC*", "times": "5/6", "rev-vdW-DF2": [-0.4, 1.03, 2.8, 4.6, 6.0], "r²SCAN+rVV10": [-0.31, 1.13, 1.7, 3.8, 5.3], "optB88-vdW": [-0.47, 1.04, 2.6, 4.5, 5.9], "RPBE": [-0.49, 1.01, 3.0, 4.9, 6.2], "bonds_at_the_saddle": "C–H 1.46 Å", "log10_prefactor": 13.7}, {"step": "CH* + C* → CHC*", "times": "1/6", "rev-vdW-DF2": [1.05, 1.58, -3.8, -0.8, 1.3], "r²SCAN+rVV10": [1.2, 1.72, -5.2, -2.0, 0.2], "optB88-vdW": [0.97, 1.55, -3.5, -0.6, 1.4], "RPBE": [0.96, 1.52, -3.1, -0.3, 1.7], "bonds_at_the_saddle": "C–C 1.92 Å", "log10_prefactor": 13.1}, {"step": "CHC* + C* → CHCC*", "rev-vdW-DF2": [0.85, 1.76, -5.8, -2.5, -0.2], "r²SCAN+rVV10": [0.99, 1.86, -6.8, -3.3, -0.9], "optB88-vdW": [0.73, 1.76, -5.8, -2.5, -0.2], "RPBE": [0.79, 1.75, -5.6, -2.3, -0.1], "bonds_at_the_saddle": "C–C 1.82 Å", "log10_prefactor": 13.0}, {"step": "CHCC* + H* → CH2CC*", "rev-vdW-DF2": [0.24, 0.72, 5.2, 6.6, 7.5], "r²SCAN+rVV10": [0.31, 0.79, 4.4, 6.0, 7.0], "optB88-vdW": [0.12, 0.72, 5.3, 6.6, 7.6], "RPBE": [0.1, 0.71, 5.3, 6.7, 7.7], "bonds_at_the_saddle": "C–H 1.56 Å", "log10_prefactor": 12.9}, {"step": "CH2CC* + H* → CH3CC*", "rev-vdW-DF2": [0.06, 0.73, 5.4, 6.8, 7.8], "r²SCAN+rVV10": [0.19, 0.81, 4.6, 6.1, 7.2], "optB88-vdW": [-0.02, 0.74, 5.4, 6.8, 7.8], "RPBE": [-0.18, 0.68, 6.0, 7.3, 8.2], "bonds_at_the_saddle": "C–H 1.55 Å", "log10_prefactor": 13.3}, {"step": "CH3CC* + H* → CH3CCH*", "rev-vdW-DF2": [0.39, 0.85, 4.1, 5.7, 6.8], "r²SCAN+rVV10": [0.44, 0.92, 3.3, 5.1, 6.3], "optB88-vdW": [0.33, 0.83, 4.2, 5.8, 6.9], "RPBE": [0.37, 0.85, 4.1, 5.7, 6.8], "bonds_at_the_saddle": "C–H 1.48 Å", "log10_prefactor": 13.1}, {"step": "CH3CCH* → CH3CCH(g)", "rev-vdW-DF2": [3.31, 3.31, -17.6, -11.5, -7.3], "r²SCAN+rVV10": [3.63, 3.63, -20.9, -14.3, -9.7], "optB88-vdW": [3.14, 3.14, -15.7, -10.0, -6.0], "RPBE": [2.32, 2.32, -7.1, -2.9, 0.1], "log10_prefactor": 17.6}]}]}, "competing_reactions": {"fastest_steps_of_each_reactant_and_ligand": {"Ru(acac)2(CO)2*": [{"step": "Ru(acac)2(CO)2* → Ru(CH3C(O)CHC(CH2)O)(acac)(CO)2* + H*", "rev-vdW-DF2": [-0.89, 0.1, 12.3, 12.3, 12.4], "r²SCAN+rVV10": [-0.92, 0.11, 12.1, 12.2, 12.3], "optB88-vdW": [-0.88, 0.13, 11.9, 12.0, 12.1], "RPBE": [-1.42, 0.16, 11.6, 11.8, 11.9], "bonds_at_the_saddle": "C–H 1.45 Å", "log10_prefactor": 13.2}, {"step": "Ru(acac)2(CO)2* → Ru(acac)2(CO)* + CO*", "rev-vdW-DF2": [-0.97, 0.15, 11.3, 11.7, 12.0], "r²SCAN+rVV10": [-0.94, 0.17, 11.0, 11.5, 11.8], "optB88-vdW": [-0.93, 0.08, 12.1, 12.3, 12.5], "RPBE": [-1.01, 0.06, 12.2, 12.4, 12.6], "bonds_at_the_saddle": "Ru–C 2.79 Å", "log10_prefactor": 13.0}, {"step": "Ru(acac)2(CO)2* → Ru(acac)(CO)2* + acac*", "values": "as above"}, {"step": "Ru(acac)2(CO)2* → Ru(acac)2(CO)2(g)", "rev-vdW-DF2": [4.57, 4.57, -27.9, -19.1, -13.0], "r²SCAN+rVV10": [5.49, 5.49, -37.8, -27.3, -19.9], "optB88-vdW": [4.29, 4.29, -25.0, -16.7, -11.0], "RPBE": [0.22, 0.22, 13.0, 13.1, 13.1], "log10_prefactor": 21.0}], "Al(CH3)3*": [{"step": "Al(CH3)3* → Al(CH3)2* + CH3*", "values": "as above"}, {"step": "Al(CH3)3* → Al(CH3)3(g)", "rev-vdW-DF2": [2.31, 2.31, -5.9, -1.7, 1.2], "r²SCAN+rVV10": [2.67, 2.67, -9.7, -4.9, -1.6], "optB88-vdW": [2.25, 2.25, -5.2, -1.2, 1.6], "RPBE": [7.3, 9.1, 10.4], "log10_prefactor": 18.6}], "acac*": [{"step": "acac* → CH3C(O)CHC(CH2)O* + H*", "rev-vdW-DF2": [-0.56, 0.14, 12.3, 12.4, 12.5], "r²SCAN+rVV10": [-0.64, 0.14, 12.3, 12.4, 12.5], "optB88-vdW": [-0.55, 0.17, 11.9, 12.1, 12.3], "RPBE": [-0.52, 0.17, 12.0, 12.2, 12.3], "bonds_at_the_saddle": "C–H 1.50 Å", "log10_prefactor": 13.7}], "CO*": [{"step": "CO* → C* + O*", "values": "as above"}, {"step": "CO* → CO(g)", "rev-vdW-DF2": [2.19, 2.19, -6.9, -2.9, -0.2], "r²SCAN+rVV10": [2.37, 2.37, -8.8, -4.5, -1.5], "optB88-vdW": [2.07, 2.07, -5.6, -1.8, 0.7], "RPBE": [1.63, 1.63, -0.9, 2.0, 4.0], "log10_prefactor": 16.3}], "CH3*": [{"step": "CH3* → CH2* + H*", "values": "as above"}, {"step": "CH3* → CH3(g)", "rev-vdW-DF2": [2.65, 2.65, -11.1, -6.3, -2.9], "r²SCAN+rVV10": [2.65, 2.65, -11.1, -6.3, -2.9], "optB88-vdW": [2.5, 2.5, -9.4, -4.9, -1.8], "RPBE": [1.96, 1.96, -3.6, -0.1, 2.3], "log10_prefactor": 17.1}]}, "the_precursor_alone": {"about": "One dose and purge of the precursor on the clean face at 400 °C, in rev-vdW-DF2's simulation.", "gases_given_off_less_taken_up_per_nm2": {"H2(g)": 16, "CO(g)": 15, "Ru(acac)2(CO)2(g)": -2.6, "CO2(g)": 0.17}, "left_on_each_nm2": {"C2*": 0.35, "C*": 0.14}, "one_of_its_routes": "Ru(acac)2(CO)2(g) → Ru(s) + 2 CHCC* + 6 CO(g) + 6 H2(g)", "steps": [{"step": "Ru(acac)2(CO)2(g) → Ru(acac)2(CO)2*", "values": "as above"}, {"step": "Ru(acac)2(CO)2* → Ru(CH3C(O)CHC(CH2)O)(acac)(CO)2* + H*", "values": "as above"}, {"step": "Ru(CH3C(O)CHC(CH2)O)(acac)(CO)2* → Ru(acac)(CO)2* + CH3C(O)CHC(CH2)O*", "rev-vdW-DF2": [-0.96, 0.51, 6.6, 7.5, 8.1], "r²SCAN+rVV10": [-0.94, 0.49, 6.8, 7.6, 8.2], "optB88-vdW": [-0.89, 0.54, 6.2, 7.1, 7.8], "RPBE": [-0.71, 1.13, 0.0, 2.0, 3.4], "bonds_at_the_saddle": "Ru–O 2.64 Å", "log10_prefactor": 11.9}, {"step": "Ru(acac)(CO)2* → Ru(acac)(CO)* + CO*", "values": "as above"}, {"step": "Ru(acac)(CO)* → Ru(acac)* + CO*", "rev-vdW-DF2": [0.08, 0.5, 7.9, 8.8, 9.5], "r²SCAN+rVV10": [0.18, 0.57, 7.1, 8.2, 8.9], "optB88-vdW": [0.0, 0.46, 8.3, 9.1, 9.7], "RPBE": [-0.01, 0.43, 8.6, 9.4, 10.0], "bonds_at_the_saddle": "Ru–O 2.93 Å", "log10_prefactor": 13.2}, {"step": "Ru(acac)* → Ru(CH3C(O)CHC(CH2)O)* + H*", "rev-vdW-DF2": [-0.56, 0.2, 11.9, 12.1, 12.2], "r²SCAN+rVV10": [-0.67, 0.14, 12.6, 12.7, 12.7], "optB88-vdW": [-0.4, 0.34, 10.5, 10.9, 11.2], "RPBE": [-0.41, 0.31, 10.8, 11.1, 11.4], "bonds_at_the_saddle": "C–H 1.49 Å", "log10_prefactor": 13.9}, {"step": "Ru(CH3C(O)CHC(CH2)O)* → Ru* + CH3C(O)CHC(CH2)O*", "rev-vdW-DF2": [-0.29, 0.74, 5.7, 7.0, 7.9], "r²SCAN+rVV10": [-0.27, 0.74, 5.7, 7.0, 7.9], "optB88-vdW": [-0.32, 0.74, 5.8, 7.1, 8.0], "RPBE": [-0.18, 0.8, 5.1, 6.5, 7.5], "bonds_at_the_saddle": "Ru–O 2.81 Å", "log10_prefactor": 13.5}, {"step": "CH3C(O)CHC(CH2)O* → CH2C(O)CHC(CH2)O* + H*", "times": "2", "rev-vdW-DF2": [-0.51, 0.26, 11.1, 11.4, 11.6], "r²SCAN+rVV10": [-0.65, 0.2, 11.8, 12.0, 12.1], "optB88-vdW": [-0.42, 0.36, 10.1, 10.6, 10.9], "RPBE": [-0.29, 0.44, 9.2, 9.8, 10.3], "bonds_at_the_saddle": "C–H 1.43 Å", "log10_prefactor": 13.7}, {"step": "CH2C(O)CHC(CH2)O* → CH2C(O)CHC(CH)O* + H*", "times": "2", "rev-vdW-DF2": [0.13, 0.85, 5.8, 7.1, 8.1], "r²SCAN+rVV10": [0.07, 0.87, 5.7, 7.0, 8.0], "optB88-vdW": [0.28, 0.98, 4.5, 6.0, 7.1], "RPBE": [0.34, 1.03, 3.9, 5.5, 6.7], "bonds_at_the_saddle": "C–H 1.60 Å", "log10_prefactor": 14.6}, {"step": "CH2C(O)CHC(CH)O* → CH2C(O)CHC(C)O* + H*", "times": "2", "rev-vdW-DF2": [-0.41, 0.46, 9.4, 10.2, 10.7], "r²SCAN+rVV10": [-0.53, 0.46, 9.4, 10.1, 10.6], "optB88-vdW": [-0.31, 0.49, 9.1, 9.9, 10.4], "RPBE": [-0.37, 0.21, 12.1, 12.3, 12.5], "bonds_at_the_saddle": "C–H 1.53 Å", "log10_prefactor": 14.2}, {"step": "CH2C(O)CHC(C)O* → CH2C(CH)O* + CCO*", "times": "2", "rev-vdW-DF2": [0.07, 1.1, 3.1, 5.1, 6.5], "r²SCAN+rVV10": [0.18, 1.29, 1.1, 3.4, 5.1], "optB88-vdW": [-0.02, 1.06, 3.5, 5.4, 6.8], "RPBE": [-0.39, 0.83, 6.0, 7.5, 8.6], "bonds_at_the_saddle": "C–C 2.11 Å", "log10_prefactor": 14.8}, {"step": "CH2C(CH)O* → CH2C(C)O* + H*", "times": "2", "rev-vdW-DF2": [-0.49, 0.4, 10.2, 10.8, 11.2], "r²SCAN+rVV10": [-0.64, 0.34, 10.8, 11.3, 11.6], "optB88-vdW": [-0.34, 0.51, 9.0, 9.8, 10.3], "RPBE": [-0.38, 0.38, 10.4, 11.0, 11.4], "bonds_at_the_saddle": "C–H 1.48 Å", "log10_prefactor": 14.3}, {"step": "CH2C(C)O* → CCO* + CH2*", "times": "2", "rev-vdW-DF2": [-0.26, 0.67, 7.8, 9.0, 9.8], "r²SCAN+rVV10": [-0.2, 0.8, 6.5, 7.8, 8.8], "optB88-vdW": [-0.26, 0.69, 7.6, 8.8, 9.6], "RPBE": [-0.56, 0.44, 10.3, 11.0, 11.5], "bonds_at_the_saddle": "C–C 1.96 Å", "log10_prefactor": 14.9}, {"step": "CCO* → CO* + C*", "times": "4", "rev-vdW-DF2": [-0.98, 0.49, 8.1, 8.9, 9.5], "r²SCAN+rVV10": [-1.14, 0.44, 8.6, 9.3, 9.8], "optB88-vdW": [-0.84, 0.61, 6.8, 7.8, 8.6], "RPBE": [-0.78, 0.59, 7.0, 8.0, 8.7], "bonds_at_the_saddle": "C–C 1.67 Å", "log10_prefactor": 13.2}, {"step": "CO* → CO(g)", "times": "6", "values": "as above"}, {"step": "CH2* → CH* + H*", "times": "2", "values": "as above"}, {"step": "CH* + C* → CHC*", "times": "2", "values": "as above"}, {"step": "CHC* + C* → CHCC*", "times": "2", "values": "as above"}, {"step": "2 H* → H2*, with no saddle by assumption", "times": "6", "note": "Many starts of H2* fell apart as they relaxed on the learned potential PET-MAD, so the simulation lets it split and rejoin with no saddle, beside any path that has one. DFT didn't test that.", "reaction_energy_eV": {"rev-vdW-DF2": 0.81, "r²SCAN+rVV10": 0.92, "optB88-vdW": 0.74, "RPBE": 0.74}}, {"step": "H2* → H2(g)", "times": "6", "rev-vdW-DF2": [0.53, 0.53, 9.0, 9.9, 10.5], "r²SCAN+rVV10": [0.68, 0.68, 7.4, 8.6, 9.4], "optB88-vdW": [0.47, 0.47, 9.6, 10.4, 10.9], "RPBE": [0.32, 0.32, 11.3, 11.8, 12.1], "log10_prefactor": 14.6}, {"step": "Ru* → Ru(s)", "values": "as above"}]}, "by_thermodynamics": {"about": "Each reactant's most favourable overall reaction by itself or with the film, whatever its rate, among the calculated solids and this network's gases, by rev-vdW-DF2's free energy at 300 °C.", "Ru(acac)2(CO)2": {"reaction": "Ru(acac)2(CO)2(g) → Ru(s) + 11/2 C(s) + 3 CO2(g) + 7/2 CH4(g)", "electronic energy, and free energy at 200, 300 and 400 °C with each gas at 1 bar, in eV": {"rev-vdW-DF2": [-3.04, -6.67, -7.35, -8.02], "r²SCAN+rVV10": [-2.85, -6.47, -7.16, -7.82], "optB88-vdW": [-2.87, -6.49, -7.18, -7.85], "RPBE": [-3.36, -6.99, -7.67, -8.34]}, "agreement": "The functionals agree on the sign at 300 °C, where they differ by up to 0.51 eV, or 7% of its mean size."}, "Al(CH3)3": {"reaction": "Ru(s) + Al(CH3)3(g) → RuAl(s) + 3/4 C(s) + 9/4 CH4(g)", "electronic energy, and free energy at 200, 300 and 400 °C with each gas at 1 bar, in eV": {"rev-vdW-DF2": [-2.53, -2.86, -2.93, -2.99], "r²SCAN+rVV10": [-2.71, -3.04, -3.11, -3.17], "optB88-vdW": [-2.4, -2.73, -2.8, -2.86], "RPBE": [-2.41, -2.74, -2.81, -2.88]}, "agreement": "The functionals agree on the sign at 300 °C, where they differ by up to 0.31 eV, or 11% of its mean size."}}, "decomposition_in_the_gas": {"method": "Single points in Gaussian bases in our DFT code, on PBE0-D3(BJ) structures, for the single steps that a search with the learned potential OrbMol-v2 found likeliest. Saddles have transition-state theory's rates, and bonds that break without one a ceiling, from rejoining at every collision. The rates are for 10 Pa of the vapour in 100 Pa of N2, and are forward ones alone, so less is lost where the products rejoin. Surfaces, chains and routes of several steps aren't counted, and can be far faster. Against 5 measured rates of silanes' and aluminium alkyls' eliminations at high pressure, the rates were off by a mean factor of 18.1 in ωB97M-V, 19.8 in PBE0-D3(BJ) and 86.0 in r²SCAN-D4. As free-energy barriers, in ωB97M-V, 8 differences between them of over 0.2 eV (0.68 on average) were 29% off, and 100% had the right sign. So ωB97M-V missed our pass mark (tenfold, with differences under 50% off and 85% right in sign). No transition metal's rate was checked, nor the slowing at low pressure. These rates aren't in the simulation.", "Ru(acac)2(CO)2": {"fastest_at_400_°C": "Ru(acac)2(CO)2 → Ru(acac)2(CO) + CO", "log10 of a ceiling on the calculated channels' forward rate per second at 200, 300 and 400 °C": {"ωB97M-V": [0.8, 3.8, 5.8], "PBE0-D3(BJ)": [-1.2, 2.2, 4.5], "r²SCAN-D4": [-3.8, 0.0, 2.6], "ωB97M(2)": [-1.1, 2.2, 4.6], "CCSD(T)": [-0.4, 2.8, 5.1]}}, "Al(CH3)3": {"fastest_at_400_°C": "Al(CH3)3 → Al(CH3)2 + CH3", "log10 of a ceiling on the calculated channels' forward rate per second at 200, 300 and 400 °C": {"ωB97M-V": [-21.6, -14.8, -9.9], "PBE0-D3(BJ)": [-18.9, -12.6, -8.1], "r²SCAN-D4": [-17.6, -11.4, -7.1], "ωB97M(2)": [-21.1, -14.3, -9.6], "CCSD(T)": [-20.3, -13.7, -9.0]}}}}, "simulated_growth": {"about": "Simulated every 25 °C. Growth is the metal's atoms a nm² in the last cycle, and counts from 0.15. It's unlimited, as in chemical vapour deposition, if it's over 30 or if a dose of the precursor by itself still deposits over a quarter as much after 200 to 1,900 s of it, on the shared steps, which lack any traps or routes that this cycle's add. That deposit may then still be changing, by tenfold or more. What one reactant deposits otherwise is named at about that share, and etching is a net loss of the metal. Such rates assume an endless supply of gas. Self-limited growth needn't be saturated, since the cycle may clear the residues that stop a reactant by itself. A window is where growth is self-limited, the metal's share of the deposit is within 9 at.% of the film's, the precursor doesn't go on depositing with its residues, and no foreign solid is named. One is named only if it's favoured at the end of every dose (in unlimited growth, of the precursor's), among the elements and the incomplete set of compounds, nearly all binary, that were calculated. The face also has to hold over one atom a nm² of each of its foreign elements, even if only in whole ligands, so a solid may be favoured within a window too. Of several, the one that gains most for each of its atoms is named, though another may be more stable. All four functionals put every checked deposition from a halide, a carbonyl or RuO4 too far uphill, by about half of its enthalpy's mean size, so a lack of growth, or etching, may be false even where they agree.", "doubt": "As the precursor lands, a ligand already lets go of much of its hold on the metal, so its binding includes that, and its first barriers aren't those of the whole molecule. Whether a search finds such a form is partly chance, and can make similar precursors' binding differ by over 2 eV. The precursor's carbon has no sink in the model's main runs, so any that stays shuts the face, and limits the growth by assumption. A lack of deposition by the precursor alone, or a window's upper end, is therefore no sign that it's stable. In the other limit, if its carbon can also become graphite with no barrier, which may be too easy, the precursor alone first goes on depositing at 150 °C in rev-vdW-DF2. Only bare C atoms and chains become graphite, so any other fragments can jam the face, and delay that by over 100 K.", "rev-vdW-DF2": {"outcomes": {"50 to 75 °C": "no growth of Ru, with solid C favoured", "100 to 150 °C": "no growth of Ru, with solid Al2O3 favoured", "175 to 500 °C": "no growth of Ru, with solid C favoured"}, "°C": [100, 150, 200, 250, 300, 350, 400], "Ru in a cycle": [0, 0, 0, 0, 0, 0, 0], "Ru from the precursor alone, with no sink for its carbon": [0, 0, 0.011, 0, 0, 0, 0], "Ru from the precursor alone, if its residues can form solids, and its carbon graphite, with no barrier": [0.0051, 1.1, 3.8, 66, 1000, 5700, 28000], "C left in broken ligands by its first dose": [14, 19, 19, 17, 16, 16, 16]}, "r²SCAN+rVV10": {"outcomes": {"50 to 200 °C": "no growth of Ru, with solid Al2O3 favoured", "225 to 525 °C": "no growth of Ru, with solid C favoured"}, "°C": [100, 150, 200, 250, 300, 350, 400], "Ru in a cycle": [0, 0, 0, 0, 0, 0, 0], "Ru from the precursor alone, with no sink for its carbon": [0, 0, 0, 0, 0, 0, 0], "Ru from the precursor alone, if its residues can form solids, and its carbon graphite, with no barrier": [0, 0.086, 2.6, 11, 190, 2000, 11000], "C left in broken ligands by its first dose": [13, 19, 19, 18, 16, 16]}, "optB88-vdW": {"outcomes": {"50 to 175 °C": "no growth of Ru, with solid Al2O3 favoured", "200 to 500 °C": "no growth of Ru, with solid C favoured"}, "°C": [100, 150, 200, 250, 300, 350, 400], "Ru in a cycle": [0, 0, 0, 0, 0, 0, 0], "Ru from the precursor alone, with no sink for its carbon": [0, 0, 0.011, 0, 0, 0, 0], "Ru from the precursor alone, if its residues can form solids, and its carbon graphite, with no barrier": [0.0068, 1.5, 2.7, 20, 570, 2400, 12000], "C left in broken ligands by its first dose": [13, 18, 19, 16, 16, 16, 16], "at_400_°C_where_the_cycles_give_no_growth": {"left_on_each_nm2": {"CHCC*": 5.0, "C2*": 0.43}}}, "RPBE": {"outcomes": {"50 to 475 °C": "no growth of Ru, with solid C favoured", "500 to 525 °C": "no growth of Ru, with solid C favoured; the co-reactant by itself, from the clean face, goes on depositing its own metal", "550 to 650 °C": "the cycles deposit an excess of the co-reactant's metal, with solid C favoured; the co-reactant by itself, from the clean face, goes on depositing its own metal"}, "°C": [100, 150, 200, 250, 300, 350, 400], "Ru in a cycle": [0, 0, 0, 0, 0, 0, 0], "Ru from the precursor alone, with no sink for its carbon": [0, 0, 0, 0, 0, 0, 0], "Ru from the precursor alone, if its residues can form solids, and its carbon graphite, with no barrier": [0, 0, 0, 0, 0, 0, 0], "C left in broken ligands by its first dose": [0.86, 0.71, 0.56, 0.35, 0.21, 0.14, 0.094], "at_400_°C_where_the_cycles_give_no_growth": {"left_on_each_nm2": {"Al(CH3)*": 6.5, "C2*": 0.47}}}, "rev-vdW-DF2, if every adsorbate crowds every other": {"50 °C": "no growth of Ru, with solid C favoured", "75 to 100 °C": "no growth of Ru, with solid Al2O3 favoured", "125 to 650 °C": "no growth of Ru, with solid C favoured"}}, "one_simulated_cycle": {"about": "Cycle 100 of rev-vdW-DF2's simulation at 400 °C, on each nm². Only the largest amounts are given.", "doses": [{"dose": "Ru(acac)2(CO)2", "gases_given_off_less_taken_up": {}, "left_after_its_purge": {"Al*": 15, "Al(CH3)*": 8.7, "CHCC*": 4.8, "C2*": 0.65}}, {"dose": "Al(CH3)3", "gases_given_off_less_taken_up": {}, "left_after_its_purge": {"Al*": 15, "Al(CH3)*": 8.7, "CHCC*": 4.8, "C2*": 0.65}}]}, "simulated_window_up_to_400_°C": {"rev-vdW-DF2": "none", "r²SCAN+rVV10": "none", "optB88-vdW": "none", "RPBE": "none", "agreement": "No functional has one.", "rev-vdW-DF2, if every adsorbate crowds every other": "none"}}